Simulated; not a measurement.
{"material": "amorphous SiO₂/largely crystalline HfO₂ with an oxide layer of 75% Gd and 25% Th", "family": "dipole layers between amorphous silica and largely crystalline hafnia", "design": {"dopant": "Gd", "codopant": "Th", "share": 25}, "added_cations_1e14_per_cm2": {"Gd": 5.44, "Th": 1.81}, "method": "Learned potentials made this structure. NEP89 quenched the two films, and PET-MAD relaxed them, and then, with every mass set to 25 u, melted the middle of the stack at 5000 K, held it at 3200 K for 4.5 ps, cooled it to 1400 K in 9 ps and then to 100 K, and relaxed it. r²SCAN in VASP at 420 eV (PAW, Γ point, dipole correction) then relaxed it for up to 12 steps, towards 0.12 eV/Å. Atoms tagged 0 stayed where the potentials put them, and those tagged 2 moved as one body. A threshold shift is the vacuum step of a blank, which is the same stack with a layer of HfO₂, less this stack's. The learned potential is poor for open 4f shells, so it melted Y in place of Gd, and only the DFT relaxation tells the two apart. There Gd is trivalent, with its 4f electrons held in the core, so their levels are left out of the gap. Our DFT code has no PAW file of Eu, Gd or Yb with 4f in the core, so VASP calculated these cells. The undoped ones are our DFT code's.", "check_against_measurements": "This method missed its check: for six elements, differences between mean shifts were 0.32 V off, where 0.25 was allowed and predicting no change gives 0.44. That supports a large change's direction, and not its size. The other quantities are unchecked. Measured with Gd alone, in other stacks: about −0.35 V from a cap of unknown dose, though +0.11 V without the gate's silicon overlayer (Caraveo-Frescas et al., Applied Physics Letters, 2012). No measured shift was compared for Th.", "limits": "There is no silicon channel, gate metal or fixed charge, and the layer was put at the interface by hand. The potentials have no explicit long-range electrostatics. PET-MAD's energies favour large dipoles more than r²SCAN's do, so it probably exaggerates differences between layers. The slab's free faces can set its gap. The melt's height is fixed by an assumed volume for each oxide, which the added thickness mostly repeats.", "note": "This is one small glass. Its step scatters from glass to glass by 0.6 to 1.2 V, depending on the layer, so only the mean of many is a prediction. A state's shares are of its weight inside VASP's PAW spheres, and another division would give other shares.", "zero_of_the_shifts": "The blank only adds HfO₂ to HfO₂, which should shift nothing, yet its vacuum step lies 0.26 ± 0.05 V from that of the stack with no layer, for an unknown cause. So the zero of these shifts is unsure by about that much, and those from the blank were mostly more negative than the measured ones.", "threshold_shift_of_all_cells_V": {"mean": -0.355, "standard_error": 0.073, "cells": 128, "mean_from_the_stack_with_no_layer": -0.09}, "r2SCAN": {"vacuum_step_hafnia_less_silica_eV": -1.22, "slab_gap_eV": 4.015, "highest_filled_state_shares": {"O": 0.91, "Si": 0.0, "Hf": 0.02, "Gd": 0.04, "Th": 0.03}, "lowest_empty_state_shares": {"O": 0.15, "Si": 0.0, "Hf": 0.85, "Gd": 0.0, "Th": 0.0}, "threshold_shift_V": -0.281, "largest_force_left_eV_per_angstrom": 0.095, "dopants": {"Gd": {"effective_coordination_number": 5.4, "oxygen_bond_angstrom": 2.293, "share_of_its_oxygens_on_Si": 0.32, "share_of_its_oxygens_on_Hf": 0.64}, "Th": {"effective_coordination_number": 5.69, "oxygen_bond_angstrom": 2.334, "share_of_its_oxygens_on_Si": 0.45, "share_of_its_oxygens_on_Hf": 0.55}}, "Si_O_Si_bridges": 42, "oxygens_on_one_Si": 12, "O_O_bonds": 0}, "structure_from_the_learned_potentials": {"cell_angstrom": [10.5, 10.5, 29.0], "elements": "O Si O O O O Si O O O Si O O O Si O O Si O Si O Si O O O Si O Si Si O Si Si O O O O Si O O O O O Si O O O O O Si Si Si Si O O O O O O O O Si O O Si Si Si O O Si O Si O O Hf O Hf Hf Hf Hf O Hf O Hf Hf O O Hf O Hf O Hf O Hf O O Hf O O O Hf O Hf O O O O O O O O O O Hf O O O O O O O O O O O Hf Hf Hf O Hf O O Hf O O O O Hf O Hf O Hf O O O Gd Gd O O O O O O Gd O O Gd Th O O O Gd O Gd O Th", "tags": "010100001001101001000101011101000010001111011110110101011011111010010011112211221221121212112222111112212221122121222111122212211112121112222121111111111111111111111", "positions_angstrom": [[2.121, 7.28, 5.129], [6.443, 8.452, 9.858], [10.264, 1.556, 7.864], [7.773, 6.765, 16.682], [2.691, 8.242, 7.618], [8.355, 8.876, 6.684], [4.831, 10.38, 6.013], [0.05, 10.174, 5.903], [7.36, 1.687, 13.813], [6.27, 8.581, 8.252], [0.687, 0.964, 6.64], [0.846, 9.026, 14.194], [1.546, 2.71, 9.75], [10.127, 7.461, 5.5], [0.802, 8.002, 12.944], [0.096, 8.623, 7.916], [5.405, 4.219, 6.279], [5.066, 5.906, 10.065], [1.073, 3.748, 7.469], [0.381, 2.865, 8.623], [3.674, 9.359, 5.434], [9.222, 3.564, 11.065], [3.021, 3.514, 5.606], [7.944, 8.875, 10.349], [0.8, 4.905, 5.145], [9.671, 3.393, 16.555], [8.151, 3.93, 16.802], [3.436, 1.78, 13.173], [0.868, 6.426, 5.713], [4.856, 4.825, 11.204], [1.425, 3.586, 5.894], [3.498, 0.993, 8.235], [4.831, 1.484, 5.539], [4.603, 10.494, 7.605], [6.165, 1.103, 11.341], [6.742, 6.724, 6.522], [9.913, 8.779, 6.454], [4.023, 2.496, 7.838], [3.735, 0.827, 9.837], [1.991, 5.121, 11.122], [8.457, 2.212, 11.44], [8.494, 4.898, 11.63], [6.857, 8.356, 6.766], [3.721, 6.853, 10.092], [2.209, 7.594, 12.159], [9.659, 3.578, 9.488], [6.294, 6.932, 10.378], [1.055, 6.288, 7.332], [2.306, 6.696, 10.801], [7.926, 5.83, 12.902], [1.317, 7.613, 8.222], [8.645, 8.776, 11.81], [0.813, 2.128, 5.491], [10.258, 8.629, 11.831], [2.126, 0.716, 7.383], [3.917, 0.425, 12.383], [7.957, 1.053, 16.467], [6.137, 9.443, 5.77], [6.402, 5.603, 13.328], [1.218, 7.262, 9.77], [4.772, 0.308, 11.005], [0.201, 3.476, 11.876], [4.677, 2.725, 13.711], [5.452, 5.758, 6.892], [7.486, 1.203, 12.292], [3.242, 7.932, 6.101], [4.287, 6.706, 6.286], [5.289, 9.331, 10.595], [4.372, 2.923, 6.294], [5.309, 5.519, 8.499], [1.706, 3.521, 11.143], [8.113, 7.452, 12.615], [8.042, 2.103, 19.757], [7.658, 5.659, 18.298], [2.602, 3.355, 21.85], [4.352, 4.769, 22.336], [4.385, 5.73, 17.444], [9.692, 3.416, 19.749], [4.352, 10.016, 22.349], [6.106, 5.881, 22.055], [6.225, 8.473, 19.744], [9.601, 3.351, 21.854], [0.852, 4.766, 22.336], [2.474, 8.45, 19.732], [4.645, 4.291, 15.854], [2.602, 0.629, 22.053], [9.592, 8.577, 19.805], [4.351, 8.642, 23.821], [0.843, 0.653, 18.414], [7.848, 3.394, 23.808], [4.344, 0.582, 17.904], [6.109, 1.816, 18.115], [9.603, 2.1, 23.438], [2.601, 8.603, 21.866], [4.348, 3.397, 23.806], [0.853, 10.014, 22.349], [0.838, 2.065, 19.933], [8.029, 7.322, 19.545], [4.296, 1.884, 19.788], [1.053, 5.852, 18.133], [9.637, 5.142, 18.571], [7.854, 4.767, 22.339], [0.852, 6.201, 23.866], [7.792, 9.798, 20.254], [4.353, 0.958, 23.866], [6.099, 3.356, 21.852], [6.1, 8.604, 21.866], [1.032, 4.586, 20.125], [7.736, 4.541, 20.197], [0.853, 0.957, 23.868], [0.855, 3.395, 23.806], [2.532, 1.83, 17.953], [2.602, 7.348, 23.445], [4.326, 4.431, 20.221], [7.858, 6.2, 23.869], [9.602, 0.624, 22.058], [6.104, 0.629, 22.055], [0.651, 7.332, 19.565], [0.319, 4.58, 16.371], [5.959, 4.486, 18.13], [0.862, 9.804, 20.228], [9.603, 5.879, 22.051], [9.6, 8.6, 21.864], [4.352, 6.202, 23.865], [5.977, 3.168, 19.73], [7.851, 10.014, 22.351], [6.102, 2.105, 23.436], [4.5, 1.628, 16.238], [2.664, 3.18, 19.683], [9.866, 2.63, 15.126], [8.238, 9.011, 15.286], [2.603, 2.105, 23.435], [6.304, 9.743, 18.158], [2.601, 5.881, 22.05], [2.668, 4.475, 17.879], [2.439, 9.805, 18.258], [7.818, 0.65, 18.419], [7.852, 0.955, 23.871], [9.604, 7.347, 23.445], [0.852, 8.642, 23.821], [6.104, 7.35, 23.447], [4.36, 9.303, 20.113], [7.848, 8.641, 23.822], [5.737, 7.058, 18.373], [2.154, 9.053, 16.067], [2.77, 2.96, 15.97], [9.552, 10.012, 18.386], [2.362, 4.494, 14.329], [8.301, 10.244, 12.496], [2.794, 2.797, 12.023], [10.034, 2.424, 17.843], [4.284, 9.582, 16.488], [6.176, 8.344, 16.293], [4.528, 6.87, 15.823], [2.95, 6.936, 18.486], [0.256, 4.445, 14.01], [6.401, 2.674, 15.748], [0.779, 7.322, 16.748], [0.689, 0.158, 16.418], [0.315, 6.613, 13.58], [9.462, 7.254, 15.41], [2.369, 1.51, 14.316], [9.429, 0.32, 15.012], [8.742, 5.382, 14.22], [4.332, 5.021, 13.523]]}, "structure_after_r2SCAN": {"cell_angstrom": [10.5, 10.5, 29.0], "elements": "O Si O O O O Si O O O Si O O O Si O O Si O Si O Si O O O Si O Si Si O Si Si O O O O Si O O O O O Si O O O O O Si Si Si Si O O O O O O O O Si O O Si Si Si O O Si O Si O O Hf O Hf Hf Hf Hf O Hf O Hf Hf O O Hf O Hf O Hf O Hf O O Hf O O O Hf O Hf O O O O O O O O O O Hf O O O O O O O O O O O Hf Hf Hf O Hf O O Hf O O O O Hf O Hf O Hf O O O Gd Gd O O O O O O Gd O O Gd Th O O O Gd O Gd O Th", "tags": "010100001001101001000101011101000010001111011110110101011011111010010011112211221221121212112222111112212221122121222111122212211112121112222121111111111111111111111", "positions_angstrom": [[2.121, 7.28, 5.129], [6.463, 8.426, 9.85], [10.264, 1.556, 7.864], [7.868, 6.631, 16.642], [2.691, 8.242, 7.618], [8.355, 8.876, 6.684], [4.831, 10.38, 6.013], [0.05, 10.174, 5.903], [7.348, 1.607, 13.755], [6.27, 8.581, 8.252], [0.687, 0.964, 6.64], [0.86, 8.905, 14.156], [1.573, 2.667, 9.705], [10.127, 7.461, 5.5], [0.834, 7.93, 12.865], [0.096, 8.623, 7.916], [5.405, 4.219, 6.279], [5.074, 5.895, 10.064], [1.073, 3.748, 7.469], [0.381, 2.865, 8.623], [3.674, 9.359, 5.434], [9.252, 3.529, 11.038], [3.021, 3.514, 5.606], [7.982, 8.826, 10.298], [0.8, 4.905, 5.145], [9.752, 3.232, 16.499], [8.244, 3.796, 16.776], [3.456, 1.776, 13.121], [0.868, 6.426, 5.713], [4.829, 4.852, 11.231], [1.425, 3.586, 5.894], [3.498, 0.993, 8.235], [4.831, 1.484, 5.539], [4.603, 10.494, 7.605], [6.212, 1.082, 11.258], [6.742, 6.724, 6.522], [9.913, 8.779, 6.454], [4.023, 2.496, 7.838], [3.748, 0.803, 9.83], [1.993, 5.093, 11.039], [8.5, 2.174, 11.418], [8.53, 4.858, 11.606], [6.857, 8.356, 6.766], [3.735, 6.847, 10.027], [2.274, 7.562, 12.124], [9.666, 3.586, 9.464], [6.311, 6.908, 10.375], [1.055, 6.288, 7.332], [2.338, 6.666, 10.76], [7.996, 5.791, 12.88], [1.317, 7.613, 8.222], [8.699, 8.732, 11.75], [0.813, 2.128, 5.491], [10.317, 8.614, 11.765], [2.126, 0.716, 7.383], [3.977, 0.416, 12.367], [8.041, 0.928, 16.406], [6.137, 9.443, 5.77], [6.474, 5.606, 13.327], [1.226, 7.253, 9.766], [4.807, 0.287, 10.976], [0.243, 3.408, 11.809], [4.666, 2.707, 13.711], [5.452, 5.758, 6.892], [7.516, 1.152, 12.232], [3.242, 7.932, 6.101], [4.287, 6.706, 6.286], [5.318, 9.3, 10.602], [4.372, 2.923, 6.294], [5.309, 5.519, 8.499], [1.75, 3.492, 11.082], [8.198, 7.406, 12.57], [8.145, 1.941, 19.644], [7.752, 5.488, 18.222], [2.685, 3.161, 21.74], [4.436, 4.575, 22.226], [4.462, 5.585, 17.392], [9.777, 3.235, 19.658], [4.435, 9.822, 22.239], [6.19, 5.687, 21.946], [6.312, 8.301, 19.639], [9.684, 3.157, 21.744], [0.935, 4.572, 22.226], [2.551, 8.291, 19.642], [4.737, 4.17, 15.836], [2.685, 0.435, 21.943], [9.671, 8.41, 19.712], [4.434, 8.448, 23.711], [0.92, 0.489, 18.341], [7.931, 3.2, 23.699], [4.404, 0.428, 17.851], [6.182, 1.617, 18.075], [9.686, 1.906, 23.328], [2.685, 8.409, 21.756], [4.432, 3.203, 23.697], [0.936, 9.82, 22.239], [0.909, 1.901, 19.858], [8.11, 7.167, 19.445], [4.372, 1.732, 19.716], [1.134, 5.673, 18.078], [9.726, 4.987, 18.523], [7.937, 4.573, 22.229], [0.935, 6.007, 23.757], [7.874, 9.627, 20.159], [4.436, 0.764, 23.756], [6.182, 3.162, 21.742], [6.183, 8.41, 21.756], [1.121, 4.415, 20.038], [7.807, 4.367, 20.101], [0.936, 0.763, 23.758], [0.938, 3.201, 23.697], [2.607, 1.663, 17.912], [2.686, 7.154, 23.335], [4.412, 4.263, 20.131], [7.941, 6.006, 23.76], [9.685, 0.43, 21.948], [6.188, 0.435, 21.946], [0.73, 7.186, 19.453], [0.431, 4.385, 16.342], [6.043, 4.317, 18.054], [0.935, 9.629, 20.14], [9.687, 5.685, 21.942], [9.684, 8.406, 21.755], [4.435, 6.008, 23.755], [6.061, 3.002, 19.64], [7.934, 9.82, 22.241], [6.186, 1.911, 23.327], [4.565, 1.493, 16.198], [2.743, 3.008, 19.607], [9.89, 2.511, 15.046], [8.278, 8.905, 15.188], [2.686, 1.911, 23.325], [6.416, 9.548, 18.061], [2.684, 5.687, 21.941], [2.768, 4.328, 17.847], [2.511, 9.649, 18.19], [7.895, 0.469, 18.335], [7.936, 0.761, 23.761], [9.687, 7.153, 23.335], [0.936, 8.448, 23.711], [6.187, 7.156, 23.337], [4.446, 9.145, 20.002], [7.931, 8.447, 23.713], [5.804, 6.881, 18.298], [2.253, 8.843, 16.02], [2.822, 2.843, 15.93], [9.632, 9.843, 18.298], [2.428, 4.517, 14.356], [8.341, 10.2, 12.426], [2.83, 2.779, 11.967], [10.136, 2.253, 17.766], [4.367, 9.454, 16.436], [6.26, 8.212, 16.167], [4.541, 6.718, 15.73], [3.033, 6.794, 18.396], [0.337, 4.329, 13.946], [6.468, 2.541, 15.731], [0.867, 7.129, 16.688], [0.79, 0.011, 16.356], [0.342, 6.513, 13.419], [9.551, 7.164, 15.346], [2.323, 1.496, 14.206], [9.539, 0.204, 14.908], [8.814, 5.31, 14.191], [4.393, 5.051, 13.591]]}, "run_times": ["melt and quench of 2 cells with the learned potential PET-MAD, 64 runs (165 atoms): 2,091 to 6,829 s each on 4 vCPUs (AMD EPYC, Intel Xeon).", "r²SCAN relaxation in VASP, 128 runs (165 atoms): 1,042 to 4,880 s each on 16 vCPUs (AMD EPYC, Intel Xeon).", "HSE06 single point in VASP, 4 runs (165 atoms): 1,781 to 2,546 s each on 16 vCPUs (AMD EPYC)."]}